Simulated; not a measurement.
{"formula": "RbNaPb2As2", "space_group": "P3m1", "property": "lattice thermal conductivity", "of": {"temperature_K": 300}, "method": {"name": "the phonons' Boltzmann equation with three-phonon, four-phonon and isotope scattering, and wave-like tunnelling between branches, on forces from r²SCAN+rVV10", "program": "The DFT code, phono3py 4.13 and FourPhonon 1.3, with our own scripts for the force constants", "known_error": "In our test of r²SCAN near 300 K on 44 crystals that are bonded in three dimensions, it lay typically 13% above single crystals' measured values and 50% above polycrystals', and one in ten was off by a factor of 2."}, "notes": ["The crystal is taken as perfectly ordered, and any mixing of its elements on one kind of site, as in a solid solution, would usually lower the conductivity, and greatly if their masses differ widely.", "The conductivity is a mean over directions, for the perfect lattice as it is at 0 K, whether or not that survives to this temperature.", "The force constants were fitted to the forces in 186 randomly displaced supercells, with Born charges found by perturbation theory with r²SCAN.", "The strongest bonds set the cubic forces' share, which says little of a loosely held atom.", "The carriers' medians are weighted by the heat that each mode carries, and that of the free path needn't be the product of the other two. These medians follow whichever modes still carry the heat, so more scattering can raise them.", "The carriers' speed along a direction is only its part that way, and the figures that name no direction are of the mean.", "Branches are counted from the lowest at each wavevector.", "The phonons' mesh has 2,023 wavevectors, and a listed mode's share of the heat is that of all its equivalent wavevectors together. The modes nearest Γ also stand for the longer waves that the mesh misses, so their shares, and those of the lowest frequencies, depend on the mesh. The four-phonon rates are sampled at random, so the lifetime and share of a mode that is scattered mostly that way can be far off.", "Tunnelling between branches is in the conductivity, and is left out of the shares of the heat and of the medians.", "An element's sites are numbered in the order in which the structure lists them.", "Wavevectors q are in the reciprocal axes of the conventional cell.", "The vibrations are calculated without spin–orbit coupling, which can shift them with such heavy atoms.", "The remaining notes are on the crystal's structure and ground state.", "The ground state's two gaps alone don't show whether spin–orbit coupling has inverted the bands.", "Without spin–orbit coupling, the gap in r²SCAN+rVV10 of a compound of Pb, Bi or Po can be far wider than the real one, as it is in PbTe and Bi₂Te₃.", "With spin–orbit coupling a gap in r²SCAN+rVV10 is usually too narrow, unless the bands are inverted, so it needn't be nearer the real one than the gap without."], "structure": {"cell": {"a": 4.255, "c": 11.932}, "sites": [["Rb", "1a", 0, 0, 0], ["Na", "1b", "1/3", "2/3", 0.4957], ["Pb", "1c", "2/3", "1/3", 0.3029], ["Pb", "1c", "2/3", "1/3", 0.7532], ["As", "1a", 0, 0, 0.6367], ["As", "1b", "1/3", "2/3", 0.1887]], "relaxed_in": "r²SCAN+rVV10", "starting_structure": "a calculated one from the Open Quantum Materials Database"}, "values": {"conductivity_W_per_m_K": 1.4, "conductivity_by_axis_W_per_m_K": {"a": 1.7, "b": 1.7, "c": 0.77}, "isotopically_pure_conductivity_W_per_m_K": 1.4, "conductivity_in_100_nm_grains_W_per_m_K": 1.0, "conductivity_by_axis_within_one_100_nm_grain_W_per_m_K": {"a": 1.2, "b": 1.2, "c": 0.62}, "frequency_below_which_heat_is_carried_in_100_nm_grains_cm-1": {"50%": 36, "90%": 58}, "percent_of_heat_by_the_lowest_three_branches_in_100_nm_grains": 65, "lattice_thermal_diffusivity_mm2_per_s": 1.1, "isochoric_heat_capacity_MJ_per_m3_K": 1.29, "heat_carriers": {"median_free_path_nm": 16, "median_speed_km_per_s": 1.3, "median_lifetime_ps": 11, "percent_of_heat_capacity_that_carries_half_the_heat": 2.0}, "heat_carriers_along_the_best_direction": {"median_speed_km_per_s": 1.1, "median_lifetime_ps": 12, "percent_of_heat_capacity_that_carries_half_the_heat": 1.1}, "heat_carriers_along_the_worst_direction": {"median_speed_km_per_s": 0.8, "median_lifetime_ps": 9.4, "percent_of_heat_capacity_that_carries_half_the_heat": 1.4}, "frequency_below_which_heat_is_carried_cm-1": {"50%": 31, "90%": 54}, "percent_of_heat_by_frequency_cm-1": {"0 to 10": 11, "10 to 20": 21, "20 to 30": 16, "30 to 40": 22, "40 to 50": 15, "50 to 60": 10, "60 to 70": 2, "over 70": 4}, "percent_of_heat_by_branch": {"1": 13, "2": 22, "3": 38, "4": 9, "5": 8, "6": 6, "7 to 18": 4}, "modes_that_carry_the_most_heat": [{"branch": 3, "at": "q = (1/17, 0, 0)", "equivalent_wavevectors": 6, "frequency_cm-1": 16, "speed_km_per_s": 2.8, "lifetime_ps": 110, "percent_of_heat": 8.8}, {"branch": 2, "at": "q = (1/17, 0, 0)", "equivalent_wavevectors": 6, "frequency_cm-1": 9, "speed_km_per_s": 1.6, "lifetime_ps": 200, "percent_of_heat": 5.1}, {"branch": 3, "at": "q = (1/17, 1/17, 0)", "equivalent_wavevectors": 6, "frequency_cm-1": 26, "speed_km_per_s": 2.5, "lifetime_ps": 44, "percent_of_heat": 1.9}, {"branch": 3, "at": "q = (0, 0, 1/7)", "equivalent_wavevectors": 2, "frequency_cm-1": 9, "speed_km_per_s": 2.2, "lifetime_ps": 140, "percent_of_heat": 1.8}, {"branch": 3, "at": "q = (0, 1/17, 1/7)", "equivalent_wavevectors": 6, "frequency_cm-1": 20, "speed_km_per_s": 2.8, "lifetime_ps": 20, "percent_of_heat": 1.3}, {"branch": 1, "at": "q = (1/17, 0, 1/7)", "equivalent_wavevectors": 6, "frequency_cm-1": 9, "speed_km_per_s": 1.5, "lifetime_ps": 70, "percent_of_heat": 1.3}, {"branch": 3, "at": "q = (1/17, 1/17, 1/7)", "equivalent_wavevectors": 12, "frequency_cm-1": 28, "speed_km_per_s": 2.4, "lifetime_ps": 17, "percent_of_heat": 1.2}, {"branch": 3, "at": "q = (2/17, 0, 0)", "equivalent_wavevectors": 6, "frequency_cm-1": 30, "speed_km_per_s": 2.5, "lifetime_ps": 31, "percent_of_heat": 1.2}], "heat_capacity_weighted_anharmonic_linewidth_percent_of_frequency": 3.5, "cubic_forces_at_classical_thermal_displacements_percent_of_harmonic": 21, "four_phonon_percent_of_heat_carrying_phonons_scattering": 17, "tunnelling_percent_of_conductivity": 5}, "ground_state": {"method": "r²SCAN+rVV10", "program": "dft", "energy_above_hull_meV_per_atom": 3, "magnetic_order": "none"}, "notes_on_the_results": {"notes": ["The conductivity would be 22% higher without four-phonon scattering, and unchanged in the relaxation-time approximation.", "Our own correction for the longest sound waves, which phono3py's mesh samples poorly, gives 10% of the conductivity.", "The grains' walls are taken to scatter every phonon. The conductivity in grains includes 0.07 W/(m K) of tunnelling, which was calculated again with the walls' scattering added to the modes' widths. The values by axis within one grain include tunnelling.", "Tunnelling isn't calculated again for the mean values without four-phonon scattering and with one isotope of each element, but is held at 0.07 W/(m K).", "By the fitted force constants, the lowest optical mode at Γ is 31 cm⁻¹, moving the atoms mostly perpendicular to c, with 71% of its kinetic energy on Pb (40% on Pb2 and 30% on Pb1) and 23% on As (13% on As1 and 10% on As2); and the lowest mode of the waves that double the cell, at A, is 20 cm⁻¹, moving the atoms mostly perpendicular to c, with 64% of its kinetic energy on Pb (53% on Pb1 and 11% on Pb2), 22% on As (18% on As2) and 11% on Rb. Under 40 cm⁻¹ the fit can be off by tens of cm⁻¹, and can hide a weak instability. A mode can be low because its atoms are heavy, so these shares needn't show which atom is held most loosely.", "A separate calculation of its harmonic spectrum, by frozen waves, found no imaginary mode at its own wavevectors."]}, "run_times": {"this_property": ["Drawing of randomly displaced supercells: 2 s on 4 vCPUs (Intel Xeon).", "r²SCAN+rVV10 single point, 136 runs: from 6 s (30 atoms, 8 k-points) to 25 s (30 atoms, 12 k-points) on 16 vCPUs, summing to 28 min.", "r²SCAN+rVV10 single point, 54 runs: from 20 s (24 atoms, 2×2×2 k-mesh) to 37 s (18 atoms, 16 k-points) on 4 vCPUs (Intel Xeon), summing to 25 min.", "r²SCAN DFPT permittivity and Born charges with their ground state (6 atoms, 243 k-points, 576-point k-mesh for the density and further k-points of its own for the field's response): 51 s on 16 vCPUs (Intel Xeon).", "phono3py and FourPhonon, phonon Boltzmann transport with three-phonon scattering and randomly sampled four-phonon processes, after a fit of force constants to given forces (6 atoms, 2,023 three-phonon q-points): 2.8 min on 16 vCPUs (AMD EPYC).", "Together these used 10 vCPU-hours."]}}